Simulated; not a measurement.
{"formula": "Ca2La2In2N", "space_group": "I4_1/amd", "property": "relaxed structure and formation energy", "method": {"name": "r²SCAN", "program": "dft", "known_error": "On alloys and other crystals with few anions or none in our tests, it missed measured formation enthalpies by 0.05 eV per atom and volumes by 1.5% on average. Its competing phases and elements may have used any of our builds. Put on one zero, their energies agreed within 0.13 meV per atom in nine of ten, but about one magnetic run in fifty ended in another state."}, "notes": ["A learned potential took the relaxation's first steps, and DFT finished it. No distortion of lower symmetry was looked for, except any that an order of spins or orbitals brings, so the crystal may be unstable against one.", "The hull is built from a list of measured and predicted phases of these elements, in the same method. Most of those were relaxed by a learned potential and then loosely by DFT, which in a few left the potential's cell as it was.", "The states at the Fermi level are averaged over about 0.1 eV.", "Our list of phases has no other structure of this formula, so none was compared."], "values": {"formation_energy_eV_per_atom": -0.841, "energy_above_hull_meV_per_atom": 46, "cohesive_energy_eV_per_atom": 3.93, "band_gap_eV": 0.0, "states_at_fermi_level_per_eV_per_atom": 0.42, "unenhanced_sommerfeld_coefficient_mJ_per_K2_per_mol_of_atoms": 0.98, "density_g_per_cm3": 5.43, "volume_Å3_per_atom": 26.3, "magnetic_order": "none", "dimensions_of_bonding": 3, "is_polar": false, "nearest_neighbours_Å": {"Ca–N": 2.42, "La–N": 2.56, "In–In": 3.33}, "neighbours": {"Ca": "1 N at 2.42 Å, 6 In (2 at 3.35 and 4 at 3.62 Å), 2 Ca at 3.37 Å and 4 La (2 at 3.49 and 2 at 3.56 Å)", "La": "2 N at 2.56 Å (178° apart), 4 Ca (2 at 3.49 and 2 at 3.56 Å), 4 In (2 at 3.51 and 2 at 3.58 Å) and 4 La at 3.62 Å", "In": "2 In at 3.33 Å, 6 Ca (2 at 3.35 and 4 at 3.62 Å) and 4 La (2 at 3.51 and 2 at 3.58 Å) [cuboctahedron]", "N": "2 Ca at 2.42 Å and 4 La at 2.56 Å [NCa₂La₄ octahedron]"}, "lowest_mixture_of_other_formulas": [{"formula": "CaLa2InN", "space_group": "P4/mmm", "share_of_atoms": 0.714, "formation_energy_eV_per_atom": -1.007, "structure_is_from": "Alexandria"}, {"formula": "CaIn", "space_group": "I4/mmm", "share_of_atoms": 0.286, "formation_energy_eV_per_atom": -0.586, "structure_is_from": "the Materials Project"}], "energy_above_that_mixture_meV_per_atom": 46}, "structure": {"origin_choice": 2, "cell": {"a": 5.115, "c": 28.145}, "sites": [["Ca", "8e", 0, 0.25, 0.7889], ["La", "8e", 0, 0.25, 0.1269], ["In", "8e", 0, 0.25, 0.2878], ["N", "4a", 0, 0.75, 0.125]], "relaxed_in": "r²SCAN", "before_relaxation": {"source": "a calculated one, made by putting other elements into a structure from the Materials Project or the Crystallography Open Database and relaxing it with the learned potential PET-OMat", "space_group": "I4_1/amd", "origin_choice": 2, "cell": {"a": 5.115, "c": 28.59}, "sites": [["Ca", "8e", 0, 0.25, 0.7896], ["La", "8e", 0, 0.25, 0.1261], ["In", "8e", 0, 0.25, 0.2891], ["N", "4a", 0, 0.75, 0.125]]}}, "notes_on_the_results": {"notes": ["The formation energy is relative to fcc Ca, double hcp La, tetragonal In and N₂ molecules.", "No lower state came from starting with parallel or opposed spins. The relaxation ended with a net 0.07 μB in its cell of 14 atoms, which counts as only a trace, so the final run had no spin."]}, "run_times": {"relaxation_and_ground_state": ["The learned potential PET-MAD, first guess at the structure, which DFT may not use (14 atoms): 11 s on 4 vCPUs (Intel Xeon).", "r²SCAN single point, 8 runs (14 atoms): from 10 s (25 k-points, spin-polarised) to 46 s (256 k-points) on 4 vCPUs, summing to 3.5 min.", "r²SCAN single point, 2 runs (spin-polarised, light settings): 10 s (14 atoms, 100 k-points) and 19 s (28 atoms, 64 k-points) on 16 vCPUs (AMD EPYC).", "r²SCAN relaxation (14 atoms, 128 k-points, spin-polarised, 5 steps): 2.4 min on 4 vCPUs (AMD EPYC).", "r²SCAN single point with band energies (14 atoms, 128 k-points, bands at 91 k-points): 37 s on 4 vCPUs (Intel Xeon 6975P-C).", "Together these used 35 vCPU-minutes."]}}